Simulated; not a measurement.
{"formula": "La3Ni3Zn", "space_group": "Cmcm", "property": "Bader charges", "method": {"name": "r²SCAN, with Bader's analysis of the density", "program": "our DFT code", "known_error": "In our tests on over 100 crystals, our DFT code's and VASP's mean charges of an element differed by 0.01 e in the median, and by about 0.3 e at most, in perchlorates, where our DFT code's match a calculation with all the electrons."}, "notes": ["Sites are numbered by element in the order of the structure's list, and are given only where an element's atoms differ by 0.05 e or more.", "A Bader charge is not an oxidation state: in a salt it's usually smaller, and in an alloy it also counts how the atoms share the space.", "Our own script averages the atoms' charges, and gives any maximum of the density on a bond between two like atoms of a non-metal or metalloid to those atoms.", "Electrons between the atoms, as in an electride, count as an atom's unless the density has a maximum there."], "values": {"mean_charges_e": {"La": 1.11, "Ni": -0.97, "Zn": -0.42}, "charges_of_unlike_sites_e": {"Ni1": -1.18, "Ni2": -0.87}, "mean_basin_volumes_Å3": {"La": 23.6, "Ni": 19.2, "Zn": 18.7}}, "structure": {"cell": {"a": 4.284, "b": 10.061, "c": 13.655}, "sites": [["La", "4c", 0, 0.0067, 0.25], ["La", "8f", 0, 0.2877, 0.1043], ["Ni", "4c", 0, 0.7034, 0.25], ["Ni", "8f", 0, 0.4286, 0.5829], ["Zn", "4a", 0, 0, 0]], "relaxed_in": "r²SCAN", "starting_structure": "a calculated one from the Materials Project"}, "ground_state": {"method": "r²SCAN", "program": "our DFT code", "energy_above_hull_meV_per_atom": 0, "magnetic_order": "none"}, "run_times": {"this_property": ["Our DFT code, r²SCAN single point with Bader charges (14 atoms, 324 k-points): 24 s on 16 vCPUs (AMD EPYC)."]}}